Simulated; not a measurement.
{"formula": "Ta2NiP", "space_group": "P2_1/m", "property": "optical response and colour of a metal", "method": {"name": "r²SCAN", "program": "dft", "known_error": "In our tests on 21 metals, its reflectance near 633 nm missed the measured one by 4 percentage points in the median, but by 19 to 28 in copper, TiN and AuAl₂, and in an earlier test by 38 in VN."}, "notes": ["The spectrum is that of independent particles, without local fields or spin–orbit coupling. The free electrons' damping isn't calculated, but taken as 0.1 eV. The transitions between bands are smeared by 0.1 eV, and their lifetimes, which would smooth peaks and dips, are left out.", "A reflectance is a flat surface's at normal incidence, and the colour is that of its mirror reflection in daylight. They and ε are means over polarisations. The film is free-standing and has that mean ε, and the sunlight is AM1.5G. The sphere is far smaller than the wavelength, and a value for a range is a mean over photon energy.", "The lowest plasmon is taken as the first energy at which ε₁ rises through zero with an ε₂ under 2, or under 5 if that zero is sharp. The strongest peak of energy loss can lie far higher. Over 8 eV ε₁ often grazes zero, so the plasmon can be many eV wide, and another zero could have counted. Its energy hasn't been tested against measurement."], "structure": {"cell": {"a": 4.991, "b": 3.481, "c": 6.984, "beta": 110.12}, "sites": [["Ta", "2e", 0.19, 0.25, 0.4242], ["Ta", "2e", 0.1949, 0.25, 0.9238], ["Ni", "2e", 0.638, 0.25, 0.7829], ["P", "2e", 0.6411, 0.25, 0.2845]], "relaxed_in": "r²SCAN", "starting_structure": "a calculated one, made by putting other elements into a structure from the Materials Project or the Crystallography Open Database and relaxing it with the learned potential PET-OMat"}, "values": {"unscreened_plasma_energy_of_free_electrons_eV": 3.65, "least_unscreened_plasma_energy_over_polarisations_eV": 2.95, "polarisation_of_plasmon_and_onset": "in the direction in which the crystal conducts best", "lowest_plasmon_eV": 21.16, "interband_onset_eV": null, "reflectance_percent": {"450 nm": 48, "550 nm": 51, "633 nm": 53, "650 nm": 53}, "permittivity_at_633_nm": {"ε1": 5.7, "ε2": 23}, "interband_ε2": {"0.5 eV": 39, "0.75 eV": 31, "1 eV": 25, "1.25 eV": 27, "1.5 eV": 27, "2 eV": 23, "3 eV": 16, "5 eV": 12}, "colour_CIELAB": {"L*": 76, "a*": 1, "b*": 3, "C*": 3}, "sunlight_absorbed_by_an_opaque_piece_percent": 46, "daylight_through_a_10_nm_film_percent": 22, "width_of_hyperbolic_range_eV": 0.0, "absorption_of_a_small_sphere_in_water_um2_per_um3": {"400 to 700 nm": 12, "700 to 1350 nm": 4.3}, "mean_interband_ε2_from_800_to_2500_nm": 29}, "ground_state": {"method": "r²SCAN", "program": "dft", "energy_above_hull_meV_per_atom": 0, "magnetic_order": "none"}, "notes_on_the_results": {"notes": ["The free electrons' plasma energy is 3.65 eV (4.3 along b, 3.6 nearly perpendicular to the bc plane and 3.0 at 3° from c). The plasmon is given for light polarised in the direction in which the crystal conducts best. That polarisation's ε₁ first rises through zero at 0.90 eV, but with an ε₂ of 23 that is too damped to count as a plasmon. The lowest zero that is sharp, or has little loss, is the plasmon at 21.16 eV.", "For light polarised in the direction in which the crystal conducts best, the ε₂ of the transitions between bands is already over 1 at 0.3 eV, the lowest energy that is looked at, so no onset is given. A clear window, in which it stays under 1 just above the plasmon, is looked for only where the plasmon lies under 5 eV.", "At 633 nm, depending on the polarisation, the reflectance runs from 51 to 54%, a contrast of 3 points.", "The absorption of a small sphere of it in water has no strong, clear peak between 0.5 and 5 eV, but rises to 37 μm² per μm³ by 5 eV. The sphere's plasmon needs ε₁ near −3.5 and a small ε₂.", "From 4.90 eV to 5.44 eV, ε₁ is negative for one polarisation and positive for another, and that is the widest of several such stretches. But to count as hyperbolic it has to be larger in size than ε₂ in both, and no such range is 0.05 eV wide. Within that stretch it comes nearest at 5.12 eV, where ε is −0.28 + 12i perpendicular to the bc plane and 2.1 + 13i along b."]}, "run_times": {"this_property": ["r²SCAN single point with independent-particle optics (8 atoms, 540 k-points, 66 empty bands, k·p interpolation between the k-points): 64 min on 4 vCPUs (AMD EPYC)."]}}